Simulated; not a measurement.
{"material": "amorphous Zn₅₉Sn₄₁ oxide", "family": "amorphous oxide semiconductors", "design": {"base": "Sn", "second": "Zn", "second_percent": 59, "third": null, "third_percent": 0, "fourth": null, "fourth_percent": 0}, "nominal_atomic_percent": {"O": 58.51, "Sn": 17.01, "Zn": 24.48}, "method": "One cell of this glass, which learned potentials quenched from the melt and DFT then relaxed. One cell's values scatter about the glass's. Springs kept the hot anions from pairing. So fast a quench leaves more disorder than a real glass has, and the composition may really crystallise or unmix. VASP then calculated the cells in r²SCAN+rVV10 at one k-point, without spin. A cell counts as relaxed if no force is over 0.15 eV/Å. A learned potential proposes how the ions follow a strain or a field, and directions in which it slides are pinned. That can leave one cell's modulus a fifth too high. The moduli are Voigt's averages, an upper bound. Neighbours are counted within 1.32 times the cation's usual distance to its three nearest anions, and their means are over the cations. The mean bond length averages each kind of bond's median. The formation energy is from the elements' crystals and molecules, whose runs had their own cutoff and k-meshes, with no correction. The electrons' responses are plain r²SCAN's. ε∞ is from our DFT code, by perturbation theory on a 3×3×3 mesh, with the cells as VASP had relaxed them. The ions' part of κ is VASP's, with Born charges from a finite field at one k-point. The spectrum is VASP's, of independent electrons on a 3×3×3 mesh, with the empty bands raised by HSE06's shift. Tauc's line is fitted where α is 30,000 to 200,000 per cm, and no gap is given where it ends well below the cells' lowest transitions. The index is at 633 nm, from our DFT code's ε∞, with that spectrum's dispersion.", "check_against_measurements": {"summary": "Against measurements on dense films and bulk glasses of oxides and oxynitrides, this method's mean error, and its root-mean-square error in a change, were: density 1% low and 5% (45 cases); Young's modulus 18% low and 21% (29 cases); index 1% high and 3% (34 cases); dielectric constant κ 3% low and 37% (76 cases); Tauc gap 13% low and 23% (31 cases, and 1 with no value). Over amorphous materials of all sorts, they were 1% high and 2% for 50 bond lengths, and 1% high and 13% for 53 coordination numbers. No formation energy or thermal conductivity was compared. Those cases had ε∞ from VASP's finite field at one k-point, so the index and κ with our DFT code's ε∞ haven't been compared with measurements.", "properties": {"density": {"bar": "met", "least_change_taken_as_resolved": "12%"}, "Young's modulus": {"bar": "missed, with an error in a change of 21% (23% among films), against a bar of 11% and 64% for predicting no change", "least_change_taken_as_resolved": "26%"}, "refractive index": {"bar": "missed, with an error in a change of 4.1% among films, against a bar of 3.5% and 19% for predicting no change", "least_change_taken_as_resolved": "7%"}, "dielectric constant κ": {"bar": "missed, with an error in a change of 37% (45% among films), against a bar of 15% and 90% for predicting no change", "least_change_taken_as_resolved": "57%"}, "mean bond length": {"bar": "missed, with an error in a change of 2.7% among films, against a bar of 2% and 22% for predicting no change", "least_change_taken_as_resolved": "4%"}, "mean coordination number": {"bar": "missed, with an error in a change of 13% (15% among films), against a bar of 10% and 69% for predicting no change", "least_change_taken_as_resolved": "17%"}}}, "atoms_in_the_cell": {"O": 59, "Sn": 17, "Zn": 25}, "density_g_per_cm3": 6.095, "youngs_modulus_gpa": 97.423, "mean_coordination": 4.881, "mean_bond_length_angstrom": 2.021, "formation_energy_ev_per_atom": -1.656, "static_dielectric_constant": 15.3, "refractive_index": 2.114, "bulk_modulus_gpa": 96.064, "shear_modulus_gpa": 36.598, "electronic_dielectric_constant": 4.238, "hse06_gap_between_levels_at_gamma_ev": 2.305, "failures": [], "structure_from_the_learned_potential": {"cubic_cell_side_angstrom": 10.818, "positions_angstrom": {"O": [[6.246, 3.341, 6.549], [9.836, 1.153, 2.073], [0.474, 5.556, 7.722], [0.051, 9.074, 1.954], [0.978, 10.18, 7.791], [4.898, 7.931, 10.796], [1.618, 0.656, 2.142], [7.272, 5.151, 1.086], [0.316, 4.557, 4.779], [6.568, 3.265, 10.045], [7.339, 8.309, 5.48], [1.976, 9.637, 10.676], [2.995, 8.557, 2.488], [9.108, 0.118, 6.899], [2.619, 6.015, 2.831], [3.994, 0.384, 3.415], [3.873, 5.003, 8.022], [4.664, 5.334, 0.761], [9.446, 2.928, 7.666], [6.742, 10.55, 10.021], [4.043, 0.469, 6.182], [5.728, 4.497, 3.668], [10.543, 8.06, 6.479], [10.685, 7.686, 9.821], [5.257, 7.888, 7.919], [7.063, 2.409, 1.834], [2.521, 6.006, 5.693], [2.766, 2.947, 4.747], [10.744, 6.278, 1.56], [4.482, 2.421, 1.94], [9.323, 5.352, 9.819], [0.067, 7.102, 4.06], [9.659, 3.801, 1.681], [4.827, 10.716, 0.929], [8.333, 5.689, 6.495], [2.519, 7.605, 8.106], [6.568, 10.709, 7.169], [7.565, 7.709, 0.465], [1.357, 9.851, 4.597], [8.155, 8.249, 8.328], [9.37, 10.268, 10.019], [5.864, 7.842, 2.546], [5.711, 6.164, 5.818], [4.192, 8.473, 5.573], [7.335, 10.451, 1.931], [6.668, 0.855, 4.427], [8.325, 6.03, 3.774], [8.438, 3.211, 4.677], [1.01, 4.045, 10.107], [1.56, 3.318, 2.162], [4.474, 2.181, 8.632], [10.745, 1.23, 5.029], [1.02, 1.414, 10.116], [6.606, 5.664, 8.707], [3.851, 10.14, 8.955], [1.562, 2.675, 7.409], [2.263, 6.91, 0.152], [9.367, 2.216, 10.467], [9.447, 9.774, 4.447]], "Sn": [[6.253, 9.194, 0.797], [5.569, 3.881, 8.393], [2.824, 2.027, 3.0], [8.039, 10.249, 8.501], [5.703, 4.006, 1.761], [0.558, 5.906, 10.538], [0.552, 6.276, 5.845], [3.923, 6.77, 6.844], [5.828, 0.885, 2.585], [0.046, 10.657, 3.202], [10.812, 10.138, 6.073], [7.119, 4.683, 5.08], [8.34, 3.871, 0.0], [1.302, 7.488, 2.463], [3.228, 8.31, 9.821], [7.002, 7.093, 7.188], [0.337, 2.506, 0.842]], "Zn": [[7.642, 10.265, 5.349], [2.072, 0.153, 9.2], [4.808, 9.751, 7.233], [8.689, 2.518, 2.95], [8.779, 7.307, 9.902], [5.745, 1.487, 6.042], [9.057, 7.779, 4.567], [0.04, 9.411, 0.038], [7.521, 6.751, 2.206], [9.447, 4.805, 7.852], [8.521, 0.568, 0.577], [5.068, 0.728, 9.773], [0.652, 8.236, 8.171], [3.165, 1.754, 7.178], [9.109, 2.042, 6.039], [10.104, 5.146, 3.125], [5.649, 7.869, 4.445], [10.786, 2.187, 8.725], [0.905, 2.86, 5.56], [3.284, 9.969, 4.745], [2.997, 10.187, 1.528], [5.983, 6.245, 10.455], [4.087, 6.883, 1.874], [2.027, 4.361, 8.316], [2.543, 4.749, 4.137]]}}, "structure_relaxed_by_dft": {"cubic_cell_side_angstrom": 10.779, "positions_angstrom": {"O": [[6.235, 3.329, 6.522], [9.806, 1.166, 2.051], [0.479, 5.508, 7.747], [0.047, 9.06, 1.951], [0.993, 10.2, 7.759], [4.905, 7.907, 10.75], [1.626, 0.658, 2.156], [7.221, 5.145, 1.06], [0.293, 4.539, 4.796], [6.545, 3.207, 9.984], [7.292, 8.286, 5.473], [2.002, 9.593, 10.616], [2.985, 8.546, 2.511], [9.085, 0.124, 6.872], [2.594, 5.996, 2.813], [4.012, 0.364, 3.405], [3.843, 4.974, 7.984], [4.62, 5.283, 0.706], [9.386, 2.875, 7.641], [6.75, 10.534, 9.999], [4.022, 0.453, 6.119], [5.694, 4.447, 3.663], [10.49, 8.045, 6.493], [10.654, 7.674, 9.806], [5.218, 7.833, 7.913], [7.038, 2.415, 1.8], [2.473, 6.01, 5.646], [2.767, 2.923, 4.801], [10.734, 6.278, 1.567], [4.447, 2.424, 1.952], [9.299, 5.327, 9.797], [0.041, 7.069, 4.084], [9.624, 3.805, 1.675], [4.822, 10.693, 0.912], [8.331, 5.671, 6.473], [2.5, 7.611, 8.022], [6.54, 10.68, 7.138], [7.583, 7.718, 0.478], [1.341, 9.774, 4.565], [8.117, 8.226, 8.305], [9.387, 10.281, 9.936], [5.83, 7.821, 2.513], [5.692, 6.125, 5.796], [4.188, 8.42, 5.546], [7.326, 10.418, 1.943], [6.666, 0.892, 4.402], [8.276, 6.009, 3.764], [8.414, 3.209, 4.654], [1.051, 4.031, 10.15], [1.542, 3.309, 2.249], [4.419, 2.178, 8.577], [10.713, 1.219, 4.983], [1.032, 1.393, 10.123], [6.597, 5.623, 8.671], [3.877, 10.119, 8.901], [1.508, 2.616, 7.421], [2.334, 6.856, 0.067], [9.344, 2.216, 10.416], [9.399, 9.739, 4.426]], "Sn": [[6.241, 9.168, 0.806], [5.535, 3.857, 8.358], [2.824, 2.004, 3.05], [8.015, 10.223, 8.463], [5.661, 4.0, 1.75], [0.589, 5.907, 10.506], [0.514, 6.248, 5.88], [3.894, 6.726, 6.798], [5.818, 0.896, 2.567], [0.033, 10.639, 3.194], [10.777, 10.102, 6.05], [7.093, 4.666, 5.064], [8.302, 3.852, 0.0], [1.283, 7.494, 2.529], [3.261, 8.289, 9.725], [6.977, 7.061, 7.168], [0.36, 2.532, 0.853]], "Zn": [[7.602, 10.237, 5.313], [2.126, 0.2, 9.17], [4.792, 9.705, 7.167], [8.658, 2.507, 2.937], [8.76, 7.268, 9.863], [5.711, 1.487, 6.015], [8.998, 7.759, 4.551], [0.063, 9.414, 0.038], [7.506, 6.734, 2.185], [9.407, 4.749, 7.846], [8.494, 0.572, 0.555], [5.079, 0.758, 9.723], [0.65, 8.264, 8.174], [3.124, 1.742, 7.082], [9.032, 2.014, 6.007], [10.067, 5.132, 3.124], [5.631, 7.818, 4.402], [10.69, 2.062, 8.711], [0.865, 2.851, 5.578], [3.268, 9.868, 4.67], [2.992, 10.157, 1.5], [5.97, 6.229, 10.404], [4.02, 6.853, 1.789], [2.014, 4.281, 8.335], [2.463, 4.712, 4.112]]}}, "run_times": ["r²SCAN response to a field in our DFT code, 4 runs (99 to 101 atoms): 26 to 32 s each on one H100."]}